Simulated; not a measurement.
{"formula": "Ti2MnFe3", "space_group": "P6_3/mmc", "property": "optical response and colour of a metal", "method": {"name": "r²SCAN", "program": "dft", "known_error": "In our tests on 21 metals, its reflectance near 633 nm missed the measured one by 4 percentage points in the median, but by 19 to 28 in copper, TiN and AuAl₂, and in an earlier test by 38 in VN."}, "notes": ["The spectrum is that of independent particles, without local fields or spin–orbit coupling. The free electrons' damping isn't calculated, but taken as 0.1 eV. The transitions between bands are smeared by 0.1 eV, and their lifetimes, which would smooth peaks and dips, are left out.", "A reflectance is a flat surface's at normal incidence, and the colour is that of its mirror reflection in daylight. They and ε are means over polarisations. The film is free-standing and has that mean ε, and the sunlight is AM1.5G. The sphere is far smaller than the wavelength, and a value for a range is a mean over photon energy. The dip is the lowest clear local minimum from 390 to 750 nm, and its place is only rough.", "These are the figures of the magnetic order that is given, and can change much with that order. The plasma energy and colour can be far off if the moments are false.", "The lowest plasmon is taken as the first energy at which ε₁ rises through zero with an ε₂ under 2, or under 5 if that zero is sharp. The strongest peak of energy loss can lie far higher. Over 8 eV ε₁ often grazes zero, so the plasmon can be many eV wide, and another zero could have counted. Its energy hasn't been tested against measurement.", "The remaining notes are on the crystal's structure and ground state.", "r²SCAN puts the magnetic metals Cr, Fe and Co too low in energy beside many of their compounds, so one that has been made can seem unstable, most of all where that element is among its competing phases.", "r²SCAN can give a metal moments that are too large, or that the real one lacks, and can choose the wrong order."], "values": {"unscreened_plasma_energy_of_free_electrons_eV": 2.63, "polarisation_of_plasmon_and_onset": "none, as they are those of the mean ε", "lowest_plasmon_eV": 9.6, "interband_onset_eV": null, "reflectance_percent": {"450 nm": 54, "550 nm": 60, "633 nm": 62, "650 nm": 62}, "permittivity_at_633_nm": {"ε1": -1.3, "ε2": 33}, "dip_in_reflectance": {"wavelength_nm": 400, "reflectance_percent": 52}, "interband_ε2": {"0.5 eV": 61, "0.75 eV": 62, "1 eV": 40, "1.25 eV": 38, "1.5 eV": 36, "2 eV": 32, "3 eV": 17, "5 eV": 7.7}, "plasmonic_quality_−ε1/ε2_at_633_nm": 0.04, "colour_CIELAB": {"L*": 82, "a*": 1, "b*": 5, "C*": 6}, "sunlight_absorbed_by_an_opaque_piece_percent": 40, "daylight_through_a_10_nm_film_percent": 17, "width_of_hyperbolic_range_eV": 0.0, "absorption_of_a_small_sphere_in_water_um2_per_um3": {"400 to 700 nm": 12, "700 to 1350 nm": 3.5}, "mean_interband_ε2_from_800_to_2500_nm": 47}, "structure": {"cell": {"a": 4.817, "c": 8.075}, "sites": [["Ti", "4f", "1/3", "2/3", 0.0634], ["Mn", "2a", 0, 0, 0], ["Fe", "6h", 0.8308, 0.6616, 0.25]], "relaxed_in": "r²SCAN", "starting_structure": "a calculated one from the Open Quantum Materials Database"}, "ground_state": {"method": "r²SCAN", "program": "dft", "energy_above_hull_meV_per_atom": 18, "magnetic_order": "ferrimagnetic"}, "notes_on_the_results": {"notes": ["The mean ε₁ first rises through zero at 0.31 eV, but with an ε₂ of 81 that is too damped to count as a plasmon. The lowest zero that is sharp, or has little loss, is the plasmon at 9.60 eV.", "Up to 8 eV, the mean ε₂ of the transitions between bands has local peaks of 73 at 0.6 eV and 4.2 at 7.4 eV. It is already over 1 at 0.3 eV, the lowest energy that is looked at, so no onset is given. A clear window, in which it stays under 1 just above the plasmon, is looked for only where the plasmon lies under 5 eV.", "At 633 nm, by axis, ε is 0.27 + 33i across c and −4.4 + 32i along c. Depending on the polarisation, it reflects 61% across c and 63% along c, a contrast of 2 points.", "The absorption of a small sphere of it in water has no strong, clear peak between 0.5 and 5 eV, but rises to 58 μm² per μm³ by 5 eV. The sphere's plasmon needs ε₁ near −3.5 and a small ε₂.", "From 2.85 eV to 3.24 eV, ε₁ is negative for one polarisation and positive for another, and that is the widest of several such stretches. But to count as hyperbolic it has to be larger in size than ε₂ in both, and no such range is 0.05 eV wide. Within that stretch it comes nearest at 3.12 eV, where ε is −2.0 + 18i across c and 1.1 + 17i along c."]}, "run_times": {"this_property": ["r²SCAN single point with independent-particle optics (12 atoms, 600 k-points, 207 bands, k·p interpolation between the k-points, spin-polarised): 99 s on 16 vCPUs (AMD EPYC)."]}}